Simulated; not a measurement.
{"formula": "SrMnRuAs2", "space_group": "I-4m2", "property": "Bader charges", "method": {"name": "r²SCAN, with Bader's analysis of the density", "program": "our DFT code", "known_error": "In our tests on over 100 crystals, our DFT code's and VASP's mean charges of an element differed by 0.01 e in the median, and by about 0.3 e at most, in perchlorates, where our DFT code's match a calculation with all the electrons."}, "notes": ["A Bader charge is not an oxidation state: in a salt it's usually smaller, and in an alloy it also counts how the atoms share the space.", "Our own script averages the atoms' charges, and gives any maximum of the density on a bond between two like atoms of a non-metal or metalloid to those atoms.", "Electrons between the atoms, as in an electride, count as an atom's unless the density has a maximum there.", "The remaining notes are on the crystal's structure and ground state.", "r²SCAN can give a metal moments that are too large, or that the real one lacks, and can choose the wrong order."], "caution": "The crystal's structure or ground state is in some doubt; see the notes after the results.", "structure": {"cell": {"a": 4.011, "c": 12.456}, "sites": [["Sr", "2a", 0, 0, 0], ["Mn", "2c", 0, 0.5, 0.25], ["Ru", "2d", 0, 0.5, 0.75], ["As", "4e", 0, 0, 0.3653]], "relaxed_in": "r²SCAN", "starting_structure": "a calculated one from the Open Quantum Materials Database"}, "values": {"mean_charges_e": {"Sr": 1.42, "Mn": 0.75, "Ru": -0.32, "As": -0.93}, "mean_basin_volumes_Å3": {"Sr": 19.0, "Mn": 12.3, "Ru": 19.6, "As": 24.6}}, "ground_state": {"method": "r²SCAN", "program": "our DFT code", "energy_above_hull_meV_per_atom": 104, "magnetic_order": "antiferromagnetic"}, "notes_on_the_results": {"notes": ["The remaining notes are on the crystal's structure and ground state.", "In its magnetic order, a distortion strains the crystal by up to 0.4% and shifts atoms by up to 0.02 Å, which is averaged out in the structure that is given."]}, "run_times": {"this_property": ["Our DFT code, r²SCAN single point with Bader charges (10 atoms, 588 k-points, spin-polarised): 62 s on 16 vCPUs (AMD EPYC)."]}}